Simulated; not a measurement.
{"formula": "Sr3Pt2", "space_group": "R-3", "property": "optical response and colour of a metal", "method": {"name": "r²SCAN", "program": "dft", "known_error": "In our tests on 21 metals, its reflectance near 633 nm missed the measured one by 4 percentage points in the median, but by 19 to 28 in copper, TiN and AuAl₂, and in an earlier test by 38 in VN."}, "notes": ["The spectrum is that of independent particles, without local fields or spin–orbit coupling. The free electrons' damping isn't calculated, but taken as 0.1 eV. The transitions between bands are smeared by 0.1 eV, and their lifetimes, which would smooth peaks and dips, are left out.", "A reflectance is a flat surface's at normal incidence, and the colour is that of its mirror reflection in daylight. They and ε are means over polarisations. The film is free-standing and has that mean ε, and the sunlight is AM1.5G. The sphere is far smaller than the wavelength, and a value for a range is a mean over photon energy.", "The lowest plasmon is taken as the first energy at which ε₁ rises through zero with an ε₂ under 2, or under 5 if that zero is sharp. The strongest peak of energy loss can lie far higher."], "values": {"unscreened_plasma_energy_of_free_electrons_eV": 2.12, "least_unscreened_plasma_energy_over_polarisations_eV": 1.94, "polarisation_of_plasmon_and_onset": "along c", "lowest_plasmon_eV": 6.77, "interband_onset_eV": null, "reflectance_percent": {"450 nm": 39, "550 nm": 40, "633 nm": 41, "650 nm": 43}, "permittivity_at_633_nm": {"ε1": 0.29, "ε2": 10}, "interband_ε2": {"0.5 eV": 46, "0.75 eV": 35, "1 eV": 27, "1.25 eV": 17, "1.5 eV": 14, "2 eV": 9.8, "3 eV": 7.3, "5 eV": 4.6}, "colour_CIELAB": {"L*": 69, "a*": 1, "b*": 2, "C*": 2}, "sunlight_absorbed_by_an_opaque_piece_percent": 52, "daylight_through_a_10_nm_film_percent": 41, "width_of_hyperbolic_range_eV": 0.0, "absorption_of_a_small_sphere_in_water_um2_per_um3": {"400 to 700 nm": 24, "700 to 1350 nm": 9.3}, "mean_interband_ε2_from_800_to_2500_nm": 27}, "structure": {"cell": {"a": 9.327, "c": 17.769}, "sites": [["Sr", "3a", 0, 0, 0], ["Sr", "6c", 0, 0, 0.2009], ["Sr", "18f", 0.014, 0.2663, 0.5936], ["Pt", "18f", 0.0213, 0.6068, 0.5654]], "relaxed_in": "r²SCAN", "starting_structure": "a calculated one from the Materials Project"}, "ground_state": {"method": "r²SCAN", "program": "dft", "energy_above_hull_meV_per_atom": 0, "magnetic_order": "none"}, "notes_on_the_results": {"notes": ["The free electrons' plasma energy is 2.12 eV (1.9 across c and 2.4 along c). The plasmon is given for light polarised along c, where the crystal conducts best. That polarisation's ε₁ first rises through zero at 0.42 eV, but with an ε₂ of 48 that is too damped to count as a plasmon. The lowest zero that is sharp, or has little loss, is the plasmon at 6.77 eV. By axis, the lowest plasmons are: 7.09 eV (a zero at 0.28 eV is too damped) across c and 6.77 eV (a zero at 0.42 eV is too damped) along c.", "Up to 8 eV, the mean ε₂ of the transitions between bands has a local peak of 8.5 at 3.8 eV. For light polarised along c, the ε₂ of the transitions between bands is already over 1 at 0.3 eV, the lowest energy that is looked at, so no onset is given. A clear window, in which it stays under 1 just above the plasmon, is looked for only where the plasmon lies under 5 eV.", "At 633 nm, depending on the polarisation, it reflects 40% across c and 44% along c, a contrast of 4 points.", "The absorption of a small sphere of it in water has no strong, clear peak between 0.5 and 5 eV, but rises to 103 μm² per μm³ by 5 eV. The sphere's plasmon needs ε₁ near −3.5 and a small ε₂.", "From 2.21 eV to 3.37 eV, ε₁ is negative for one polarisation and positive for another, and that is the widest of several such stretches. But to count as hyperbolic it has to be larger in size than ε₂ in both, and no such range is 0.05 eV wide. Within that stretch it comes nearest at 3.05 eV, where ε is 1.2 + 6.8i across c and −1.4 + 7.6i along c."]}, "run_times": {"this_property": ["r²SCAN single point with independent-particle optics (15 atoms, 162 k-points, 296 bands, k·p interpolation between the k-points): 76 s on 16 vCPUs (AMD EPYC)."]}}